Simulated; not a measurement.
{"formula": "Cu(NO3)2", "space_group": "Pmn2_1", "property": "altermagnetism and spin splitting", "method": {"name": "r²SCAN", "program": "dft", "known_error": "Its classing of a given order agreed with a second analysis for all 137 antiferromagnets in our tests, and r²SCAN overstated the largest splitting by 40% in the one metal that we set against photoemission (Yang et al., arXiv:2405.12575)."}, "notes": ["A mean splitting is over a k-mesh with points where symmetry allows no splitting, which in our tests made it typically 5% too low, and can hide most of a small one.", "The search can miss an order that alternates from cell to cell, which would be no altermagnet. In our tests on 166 altermagnets that such a search had put below all other sorts of order, a missed one cut that lead by over 25% in a quarter of them, and lay below the altermagnet in two.", "The remaining notes are on the crystal's structure and ground state.", "r²SCAN can choose the wrong magnetic order, or give one to a crystal that really has none."], "caution": "The crystal's structure or ground state is in some doubt; see the notes after the results.", "structure": {"cell": {"a": 11.124, "b": 5.077, "c": 8.361}, "sites": [["Cu", "4b", 0.249, 0.2259, 0], ["N", "2a", 0, 0.2296, 0.0412], ["N", "2a", 0, 0.7812, 0.4735], ["N", "4b", 0.2105, 0.23, 0.67], ["O", "2a", 0, 0.0483, 0.9463], ["O", "2a", 0, 0.6658, 0.6002], ["O", "4b", 0.0962, 0.332, 0.0951], ["O", "4b", 0.096, 0.8489, 0.401], ["O", "4b", 0.2015, 0.3799, 0.7896], ["O", "4b", 0.2118, 0.3202, 0.5339], ["O", "4b", 0.2182, 0.9838, 0.6949]], "relaxed_in": "r²SCAN", "starting_structure": "a calculated one from the Materials Project"}, "values": {"is_altermagnet": true, "largest_spin_moment_within_a_sphere_μB": 0.66, "wave_type": "d", "mean_splitting_in_the_top_1_eV_of_filled_states_eV": 0.008, "mean_splitting_in_the_bottom_1_eV_of_empty_states_eV": 0.0, "largest_splitting_in_those_filled_states_eV": 0.053, "is_clearly_below_other_sorts_of_order": false, "best_other_order_less_best_altermagnet_meV_per_magnetic_atom": 0.2}, "ground_state": {"method": "r²SCAN", "program": "dft", "energy_above_hull_meV_per_atom": 0, "magnetic_order": "antiferromagnetic"}, "notes_on_the_results": {"notes": ["In the calculated order, spins are parallel out to 5.08 Å, and opposed in all of the Cu–Cu pairs at 5.54 Å and in all at 5.58 Å. The real crystal's pattern can be another.", "It is an altermagnet, of d-wave type. No translation or inversion takes one spin's atoms to the other's, but a mirror does. So the two spins' bands are split, with a sign that changes across two surfaces through Γ. Of the orders that were searched, the best that isn't an altermagnet lies within 0.5 meV per Cu of it, which is too close to rank. That compares the best order of each sort on the structure and k-points of the search's rougher runs, and so leaves out what each gains by relaxing. Some planes of its magnetic atoms lie 5.5 Å apart, and with the spins reversed in every other period across those it would be no altermagnet. With no atom moved, that order lies 9.5 meV per Cu higher. The energy that is given for the best other order counts that one too.", "The splittings leave out spin–orbit coupling, and are between each band and the same band of the other spin at its k-point. The largest splitting found in the top 1 eV of the filled states is 0.053 eV, between −0.69 and −0.63 eV from the valence top, at a point near k = (0.17, 0.3, 0.12). Bands are paired in order of energy, which understates a splitting where they cross. Here k is in the reciprocal axes of the conventional cell.", "The remaining notes are on the crystal's structure and ground state.", "Without a U, the gap in r²SCAN of a compound with moments on an open d shell can be several times too narrow."]}, "run_times": {"this_property": ["r²SCAN single point, 2 runs (spin-polarised): 19 s (36 atoms, 24 k-points) and 36 s (72 atoms, 12 k-points) on 16 vCPUs (AMD EPYC)."]}}